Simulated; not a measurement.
{"step": "Cu(hfac)2* + H* → Cu(hfac)* + Hhfac*", "covered_by": "H*, 20 in the cell, or 10.9 a nm²", "abbreviations": {"Hhfac": "hexafluoroacetylacetone (enol), C5H2O2F6", "hfac": "hexafluoroacetylacetonate, C5HO2F6"}, "face": "θ-CuAl₂(001)", "about": "Part of a network of reactions for the thermal atomic layer deposition of CuAl2 on itself. The slab was cut from the crystal at rev-vdW-DF2's lattice (a = 6.044, c = 4.870 Å), and is 7.1 Å thick, with its lowest 55% of atoms held and Al outermost. In rev-vdW-DF2 it had the lowest surface energy of 29 endings of 9 low-index faces that aren't polar, each in its smallest cell, at chemical potentials midway between those of the film's equilibria with its two neighbouring solids. In rev-vdW-DF2's tests of this slab with Cl, CO and an adatom, a finer k-mesh than the energies' moved an energy of adsorption by up to 0.07 eV (5.8%), a wider cell (where the site was the same) by 0.02 eV (1.8%), and more held layers by 0.10 eV (8.0%), where the percentages are of those energies' mean size. The film is taken to be this form of the crystal, though it may grow in another, or be amorphous.", "method": "Plane-wave PAW DFT in our DFT code. rev-vdW-DF2 made the structures and vibrations, from starts that learned potentials proposed, and r²SCAN+rVV10, optB88-vdW and RPBE are single points on those structures. optB88-vdW is close kin to rev-vdW-DF2, so their agreement shows little. RPBE has no dispersion, so it binds large fragments too weakly, to the slab and to each other. A star marks what is adsorbed. Energies are electronic, with no zero-point energy unless they say so. PET-MAD ran with D3 dispersion. The slab is Al80Cu30, with its lowest 60 atoms held, in a cell of 1.83 nm² by 25 Å, with a dipole correction. Its k-mesh is 2×2 shifted for structures and 3×3 for energies, which are extrapolated from a Gaussian smearing of 0.2 eV. Each energy had a search for lower electronic states. rev-vdW-DF2's also tested for a magnet, and the other methods have spin only where it found one. In a bond or a structure the slab's atoms are marked (s) and the layer's (l), and z is from the slab's highest atom under the layer alone. Atoms count as bonded within 1.22 times the sum of their covalent radii plus 0.1 Å, and hollows of different stacking aren't told apart. Wavenumbers are with the slab held still, so by the reduced mass the stretch of a bond to one of its atoms is too low, by up to about half where that atom is much the lighter. The layer is held still too, so the stretch of a heavy atom's bond to one of its light atoms can be several times too low. The layer's copies are spectators, and whatever the equation names is added to them. Every structure has that same count, which stay whole on the slab but are arranged anew, and its energy is taken against the layer alone, as its own search arranged it, which needn't be the lowest way. What is added can squeeze the spectators into the rest of a small cell, which can cost more than on a wide face at this coverage. Only a metal atom that is added, bare or in a complex, may bond to spectators, and not if one of its ligands is their like. Any other bond to one counts as another species, and so as another step. Whether such a layer would form, or last at a process's temperature, isn't tested here. Each reactant and product is at its lowest found, in a cell of its own with the whole layer. But Cu(hfac)2* was sought by landing the free molecule, so a lower form may lie behind a barrier. A path may pass through such a form, and the values still count from the given one.", "the_layer_alone_in_rev-vdW-DF2": {"copies_by_their_bonds": {"H to 1 Al": 10, "H to 2 Al": 10}}, "search": "The learned potential PET-MAD began 32 scans, tried tops in 112 further arrangements of the spectators, and refined the lowest. DFT tried 1 of its lowest paths, and a lower one may exist. Moves between sites, of the spectators too, are taken to be faster than the step.", "known_errors": ["Against 15 barriers of small molecules on Ru, Rh, Ir and NiAl, derived from measurements (three are those of functionals that match molecular beams, one of them RPBE), the mean absolute error was 0.41 eV (46% of the mean size) in rev-vdW-DF2, 0.50 (55%) in r²SCAN+rVV10, 0.35 (39%) in optB88-vdW and 0.16 (18%) in RPBE. On average rev-vdW-DF2 put the 7 from the gas 0.56 eV (77%) too low, the 5 splittings on the surface 0.29 eV (31%) too low and the 3 recombinations 0.28 eV (22%) too high. In rev-vdW-DF2, 29 differences between them of over 0.2 eV (0.87 on average) were 58% off, and 86% had the right sign. So rev-vdW-DF2 missed our pass mark (0.2 eV and 25%, with differences under 50% off and 85% right in sign). RPBE met it. Trends between faces are barely tested. No measured case had a halogen, a precursor or a large ligand, or was on Mo or a silicide.", "In all 26 whole reactions that were checked against tabulated enthalpies (of metal halides, carbonyls and RuO₄), all four methods put the way from the gaseous precursor to the film too far uphill, by a mean 1.6 to 1.9 eV a molecule (47% to 57% of the mean size). Their spread doesn't show this error, and how it's shared among the steps is unknown.", "That check is of clean faces. Among spectators only two values were checked, water's binding among O on Ru and CO's barrier to burning among O on Rh (with 0.44 of a layer, against the measured 0.5), and the mean absolute error was 0.18 eV (20% of the mean size) in rev-vdW-DF2, 0.33 (37%) in r²SCAN+rVV10, 0.18 (21%) in optB88-vdW and 0.27 (30%) in RPBE. These are too few for a pass.", "A lower arrangement may exist. A fragment that is no step's reactant has seldom had such a start.", "Of 161 random states and tops on covered faces, a search twice as long from another seed found one lower by over 0.1 eV for 29 (18%), by 1.12 eV at most, and only a higher one for 25. It found one for 1 of the 2 that had none.", "In 14 random cases with no spin in the narrower cells, VASP's r²SCAN+rVV10 gave the saddles' heights over their two ends within 0.008 eV of this program's on average (1.0% of their mean size), and 0.04 eV at worst."], "outcome": "On the lowest proposed path DFT couldn't converge this step's saddle, so the barrier is only an estimate, which may be too high or too low. The top is no stationary point: DFT relaxed it with its reacting coordinates held where PET-MAD's path was highest, and with springs on any other bond within the adsorbate that was about to part. ", "top_above_the_reactants_eV": {"clean": {"rev-vdW-DF2": 1.21, "r²SCAN+rVV10": 1.15, "optB88-vdW": 1.36, "RPBE": 1.25}}, "in_rev-vdW-DF2": {"apart": {"Cu(hfac)2*": "Cu to 3 Al and 1 Cu; O to 1 Al (×3); C to 1 Al (×2); F to 1 Al; O to 2 Al; Cu to a spectator's H", "H*": "H to 1 Al"}, "at_the_top": {"bonds_to_the_slab_Å": {"Cu1–Al(s)": [2.47, 2.56, 2.6, 2.63], "Cu1–Cu(s)": [2.55], "O2–Al(s)": [1.91], "C6–Al(s)": [2.04], "O7–Al(s)": [1.93, 1.97, 2.07], "O16–Al(s)": [1.83], "C20–Al(s)": [2.09], "O21–Al(s)": [1.85, 1.93]}, "own_bonds_Å": {"O2–C3": 1.38, "C3–C4": 1.34, "C4–C6": 1.46, "C6–O7": 1.53, "C6–C8": 1.51, "C8–F9": 1.35, "C8–F10": 1.38, "C8–F11": 1.36, "C3–C12": 1.5, "C12–F13": 1.35, "C12–F14": 1.36, "C12–F15": 1.36, "Cu1–O16": 2.1, "O16–C17": 1.36, "C17–C18": 1.34, "C18–C20": 1.48, "C20–O21": 1.48, "C20–C22": 1.53, "C22–F23": 1.37, "C22–F24": 1.35, "C22–F25": 1.36, "C17–C26": 1.51, "C26–F27": 1.38, "C26–F28": 1.35, "C26–F29": 1.35, "O2–H30": 1.22}, "bader_charge_e": -4.8, "bader_charges_e": {"Cu1": 0.01, "O2": -1.23, "C3": 0.5, "C4": 0.02, "C6": -0.08, "O7": -1.45, "C8": 1.7, "F9": -0.62, "F10": -0.68, "F11": -0.62, "C12": 1.76, "F13": -0.63, "F14": -0.62, "F15": -0.62, "O16": -1.33, "C17": 0.56, "C18": -0.01, "C20": -0.09, "O21": -1.42, "C22": 1.71, "F23": -0.66, "F24": -0.62, "F25": -0.63, "C26": 1.72, "F27": -0.63, "F28": -0.62, "F29": -0.63}, "work_function_eV": {"the_layer_alone": 5.17, "with_it": 5.02}, "wavenumbers_cm-1": "1022i 34 37 40 41 43 51 58 60 61 77 91 101 113 131 138 140 144 169 179 193 196 208 220 228 238 249 278 284 294 311 339 349 357 371 380 405 441 451 472 478 481 486 505 506 526 548 568 568 597 605 615 621 657 671 688 692 719 731 753 768 818 826 838 851 918 929 998 1002 1034 1041 1061 1074 1085 1091 1104 1108 1133 1140 1170 1188 1223 1263 1275 1316 1319 1662 1673 3094 3109", "to_the_nearest_spectators_Å": ["Cu1–H(l) 1.64", "Cu1–H(l) 1.67", "O16–H(l) 2.37"]}}, "notes": ["Some of the clean face's values are from a cell of another width.", "The two faces' tops are bound in unlike ways, so their difference includes a change of path."], "doubts": ["Some of these results are doubtful; see the notes after them."], "notes_on_the_results": {"doubts": ["Cu(hfac)2*, with the layer, moves an atom of the slab by about 1.39 Å, so it doesn't simply lie on the face as that was cut.", "On PET-MAD 22 of 112 starts of Cu(hfac)2* broke up, so it may split where it reaches the slab, as most of those starts put it in a ready hole in the layer. Its state is only the lowest that stayed whole.", "On PET-MAD 41 of 112 starts of Cu(hfac)2* on the clean face broke up, so it may split as it lands. Its state is only the lowest that stayed whole.", "The top, with the layer, moves an atom of the slab by about 1.58 Å, so it doesn't simply lie on the face as that was cut."]}, "run_times": ["a search for a fragment's layers with the learned potential PET-MAD (153 atoms): 3,264 s on 16 vCPUs (AMD EPYC).", "anneals by molecular dynamics, and relaxations with a learned potential, and not DFT (130 atoms): 101 s on one shared H100.", "relaxations with a learned potential, and not DFT (130 atoms): 2 s on one shared H100.", "rev-vdW-DF2 relaxation of a slab in our DFT code, 5 runs (130 atoms): 59 to 122 s each on 16 vCPUs (AMD EPYC, Intel Xeon).", "rev-vdW-DF2 single point on a slab in our DFT code, with a search for lower electronic states, 4 runs (130 to 160 atoms): 26 to 395 s each on 16 vCPUs (AMD EPYC, Intel Xeon).", "a search for a fragment's poses with the learned potential PET-MAD (139 atoms): 3,090 s on 16 vCPUs (AMD EPYC).", "a search for a step's saddles with the learned potential PET-MAD, 2 runs (140 to 160 atoms): 3,535 to 4,721 s each on 16 vCPUs (AMD EPYC, Intel Xeon).", "a search for a fragment's poses among spectators with the learned potential PET-MAD (159 atoms): 3,767 s on 16 vCPUs (AMD EPYC).", "rev-vdW-DF2 search for a saddle and its ends in our DFT code, with the learned potential PET-MAD choosing the steps (160 atoms): 3,905 s on 16 vCPUs (AMD EPYC).", "r²SCAN+rVV10 single point on a slab in our DFT code, with a search for lower electronic states, 2 runs (130 to 160 atoms): 163 to 222 s each on 16 vCPUs (AMD EPYC).", "optB88-vdW single point on a slab in our DFT code, with a search for lower electronic states, 2 runs (130 to 160 atoms): 93 to 109 s each on 16 vCPUs (AMD EPYC, Intel Xeon).", "RPBE single point on a slab in our DFT code, with a search for lower electronic states, 2 runs (130 to 160 atoms): 65 to 128 s each on 16 vCPUs (Intel Xeon).", "rev-vdW-DF2 force constants of an adsorbate by finite differences in our DFT code, 5 runs (160 atoms): 683 to 1,365 s each on 16 vCPUs (AMD EPYC, Intel Xeon)."]}